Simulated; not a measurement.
{"formula": "TmPt2", "space_group": "Fd-3m", "property": "relaxed structure and ground state", "method": {"name": "vdW-DF2", "program": "VASP 6.6.1", "in_general": "The crystal is relaxed with density functional theory in VASP, a plane-wave PAW code, using vdW-DF2, a nonlocal van der Waals functional, with spin. DFT starts from a learned potential's guess (PET-MAD or PET-OMat) where that lies near the starting structure, and from the starting structure too where the guess goes far. A few collinear magnetic orders are tried wherever a moment survives, and the relaxation keeps the starting symmetry unless such an order lowers it. All this is at 0 K, for perfectly ordered crystals, without zero-point energy, spin–orbit coupling or a Hubbard U. VASP gives the energies, forces and stresses, and our own optimiser moves the atoms and the cell, with the stress corrected for the finite cutoff.", "caveats": ["Holding 4f in the core can leave false steps in formation energy against La and Lu, which keep it in the valence. We haven't measured them in vdW-DF2. A frozen 4f shell overstates the lanthanides' contraction. In our r²SCAN tests against measured cells, insulators' volumes were typically 2% too large with Pr or Nd and 1 to 2% too small with Dy to Tm, against 0.5% too large with Y, La or Lu.", "Our PAW files hold the 4f electrons of Tm in the core, as those of a trivalent ion, so its 4f moments and levels are left out unless a method treats that shell by name."]}, "notes": ["Tm is calculated as trivalent, with its 4f electrons held in the core, so their moment and levels are left out.", "Holding 4f in the core can leave false steps in formation energy against La and Lu, which keep it in the valence. We haven't measured them in vdW-DF2. A frozen 4f shell overstates the lanthanides' contraction. In our r²SCAN tests against measured cells, insulators' volumes were typically 2% too large with Pr or Nd and 1 to 2% too small with Dy to Tm, against 0.5% too large with Y, La or Lu."], "structure": {"origin_choice": 2, "cell": {"a": 7.866}, "sites": [["Tm", "8a", 0.125, 0.125, 0.125], ["Pt", "16d", 0.5, 0.5, 0.5]], "relaxed_in": "vdW-DF2", "starting_structure": "a measured one from the Crystallography Open Database", "before_relaxation": {"space_group": "Fd-3m", "origin_choice": 2, "cell": {"a": 7.556}, "sites": [["Tm", "8a", 0.125, 0.125, 0.125], ["Pt", "16d", 0.5, 0.5, 0.5]]}}, "values": {"volume_Å3_per_atom": 20.28, "density_g_per_cm3": 15.26, "formation_energy_eV_per_atom": -1.081, "band_gap_eV": 0.0, "magnetic_order_without_4f_moments": "none"}, "measured": ["Measured at an unlisted temperature: a = 7.556 Å (Moriarty et al., Acta Crystallographica 21, 840, 1966; COD 2310232). The relaxed volume is 12.8% larger."], "notes_on_the_results": {"notes": ["Relaxed TmPt₂: space group Fd-3m, 6 atoms in the primitive cell, 20.28 Å³ per atom, 15.26 g/cm³", "Neighbours: Tm has 12 Pt at 3.26 Å and 4 Tm at 3.41 Å. Pt has 6 Pt at 2.78 Å and 6 Tm at 3.26 Å [icosahedron].", "Formation energy: −1.081 eV per atom, from hcp Tm (space group P6_3/mmc) and fcc Pt (space group Fm-3m).", "Magnetism: no moments. No lower state came from starting with parallel spins. Tm's 4f moment is left out, since its 4f electrons are held in the core.", "Band gap (vdW-DF2): none, so it is a metal. The density of states at the Fermi level, averaged over about 0.1 eV, is 0.68 per eV per atom."]}, "run_times": {"this_calculation": ["VASP, vdW-DF2 single point, 4 runs (6 atoms): from 30 s (4×4×4 k-mesh, spin-polarised, light settings) to 43 s (6×6×6 k-mesh, spin-polarised, light settings) on 16 vCPUs, summing to 2.4 min.", "The learned potential PET-OMat, finite-difference Hessian to precondition DFT's relaxation (6 atoms): 10 s on 4 vCPUs (AMD EPYC).", "VASP, vdW-DF2 relaxation (6 atoms, 6×6×6 k-mesh, 3 steps): 91 s on 16 vCPUs (AMD EPYC).", "VASP, vdW-DF2 single point with band energies (6 atoms, 7×7×7 k-mesh, bands at 45 k-points): 44 s on 16 vCPUs (AMD EPYC).", "Together these used 75 vCPU-minutes."]}}